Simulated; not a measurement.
{"formula": "Ca2LaRu", "space_group": "Pnma", "property": "Bader charges", "method": {"name": "r²SCAN, with Bader's analysis of the density", "program": "our DFT code", "known_error": "In our tests on over 100 crystals, our DFT code's and VASP's mean charges of an element differed by 0.01 e in the median, and by about 0.3 e at most, in perchlorates, where our DFT code's match a calculation with all the electrons."}, "notes": ["A Bader charge is not an oxidation state: in a salt it's usually smaller, and in an alloy it also counts how the atoms share the space.", "Our own script averages the atoms' charges, and gives any maximum of the density on a bond between two like atoms of a non-metal or metalloid to those atoms."], "caution": "Some of these results are doubtful; see the notes after them.", "structure": {"cell": {"a": 7.544, "b": 9.919, "c": 6.682}, "sites": [["Ca", "8d", 0.1668, 0.0716, 0.1706], ["La", "4c", 0.0668, 0.25, 0.649], ["Ru", "4c", 0.3557, 0.25, 0.511]], "relaxed_in": "r²SCAN", "starting_structure": "a calculated one from the Alexandria database"}, "values": {"mean_charges_e": null}, "ground_state": {"method": "r²SCAN", "program": "our DFT code", "energy_above_hull_meV_per_atom": 0, "magnetic_order": "ferromagnetic"}, "notes_on_the_results": {"notes": ["A run for this analysis departs from the ground state's: a moment differs by 0.33 μB. So one of the two isn't converged, or they are in different states. For that reason its figures, which follow, don't count as the crystal's values.", "Bader charges, in e, as each element's mean: Ca +1.17, La +0.41 and Ru −2.75.", "The atoms' regions have mean volumes, in Å³, of: Ca 18.8, La 37.4 and Ru 50.0.", "The remaining notes are on the crystal's structure and ground state.", "DFT often gives a metal weak moments that the real one lacks, so this one's may not be real."]}, "run_times": {"this_property": ["Our DFT code, r²SCAN single point with Bader charges, 2 runs (16 atoms, 180 k-points, spin-polarised): 79 s to 2.0 min each on 16 vCPUs (AMD EPYC)."]}}